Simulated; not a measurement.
{"formula": "CeO2", "space_group": "Fm-3m", "property": "a dopant's or impurity's charge states, levels and formation energy", "of": {"defect": "interstitial As"}, "series": ["Guests between the atoms in CeO2 (Fm-3m)", "As between the atoms in different crystals"], "results": {"r²SCAN": {"method": {"name": "r²SCAN supercell at one k-point, searched from several starting structures in PBEsol, corrected for its size, and set against HSE06's band edges, with the energies of the states that are stable or nearly so from a larger supercell of 117 atoms", "program": "VASP 6.6.1 for the supercells and the alignment of the band edges, and our DFT code for the host's permittivities, gap in HSE06 and competing phases, with our own scripts for the search, the relaxations and the size correction", "known_error": "As it's run here, against 10 measured levels of interstitials (all in Si or Ge), this method was 0.08 eV off on average, or 7% of the gap (18% at worst), where guessing mid-gap is 27% off. Any that it didn't find in the gap (2) count as at its edge. That passed our mark. The tests of the method as it's run here weren't blind: the calculation, and our rules for which values count, were refined after results on those cases had been seen, though nothing was fitted to them. Formation energies were checked only for 8 interstitial 3d metals in Si, and were 0.43 eV (16%) from measured ones on average, and mostly too low.", "formation_energies": "They are VASP's, all lowered by 0.11 eV, which is our DFT code's difference from it on single points at a charge of +3, each with its own elements. That is because VASP's PAW files here are lighter. At a charge of +5 the shifted energy still lies about 0.17 eV above our DFT code's."}, "values": {"host_band_gap_in_HSE06_eV": 3.63, "stable_charges": [5, 3, 2, 1], "further_charges_may_be_stable": true, "transition_levels": [{"charges": "+5/+3", "above_valence_band_eV": 1.3, "below_conduction_band_eV": 2.33}, {"charges": "+3/+2", "rests_on": "the carrier's orbital in the distorted cell without it, which avoids self-interaction", "above_valence_band_eV": 2.88, "below_conduction_band_eV": 0.75, "kind": "electron localised at the defect"}, {"charges": "+2/+1", "above_valence_band_eV": null, "below_conduction_band_eV": null}], "formation_energy_with_fermi_level_at_valence_band_top_eV": {"+5": -5.66, "+4": -3.86, "+3": -3.05, "+2": -0.17, "+1": null}, "formation_energy_with_fermi_level_in_mid_gap_eV": 2.39, "growth_for_these_energies": {"favours_the_defect": "most", "chemical_potentials_from_elements_at_0_K_eV": {"As": 0.0}, "in_equilibrium_with": ["elemental As"]}, "unpaired_electrons": {"+5": 0, "+3": 0, "+2": 1}}, "bader_charges": {"method": "Bader's partition of r²SCAN's density in our DFT code, on VASP's structures and spins, in units of e. They are usually much smaller than formal charges.", "by_the_cell's_charge": {"+5": {"guest": 2.69, "nearest_neighbours": [{"element": "O", "count": 5, "mean_charge": -1.2, "in_the_perfect_crystal": -1.2}]}, "+3": {"guest": 1.66, "nearest_neighbours": [{"element": "O", "count": 4, "mean_charge": -1.2, "in_the_perfect_crystal": -1.2}]}}}, "second_code": {"method": "Our DFT code repeated the stable states in r²SCAN as single points on VASP's structures and spins, with its own PAW files and its own energies of the elements. It then searched each for a lower electronic state, with the spin free and the atoms held. The structures, the band edges, any change in a larger supercell and any hydrogen-like estimate are taken from the first calculation, so those aren't checked. For a localised carrier only the closed shell at its structure was repeated, since its energy is taken from that.", "levels_above_valence_band": {"(+5/+3)": {"VASP_eV": 1.3, "dft_eV": 1.39, "difference_as_percent_of_the_gap": 2.3}, "(+3/+2)": {"VASP_eV": 2.88, "dft_eV": 2.91, "difference_as_percent_of_the_gap": 0.8}}, "formation_energy_from_the_elements_in_mid_gap": {"VASP_eV": 2.5, "dft_eV": 2.39, "difference_as_percent": -4.4}, "search_by_charge": {"+5": "It found no state more than 0.05 eV lower.", "+3": "It found no state more than 0.05 eV lower."}}, "g0w0": {"method": "Our DFT code ran G₀W₀ from r²SCAN, without spin–orbit coupling, on the host's own cell, with a k-mesh of 4×4×4, and on the defect's closed shells, with the supercell's 60 sites and one k-point. A closed shell's quasiparticle gives the level with the atoms held, and our own code corrects that for the cell's size, taking its charge as a point. VASP's energy of the relaxation that follows is added where an electron leaves, and subtracted where one arrives. A level that takes several electrons at once is the mean of its steps. These levels weren't converged in the cell's size or checked against measurements, and a d or f level can depend strongly on the functional from which G₀W₀ starts.", "host's_gap_eV": 3.35, "levels": {"(+5/+3)": {"r²SCAN's_level_as_percent_of_HSE06's_gap": 36, "doubt": "Our DFT code warned of this quasiparticle, or it mixes several of r²SCAN's orbitals.", "G₀W₀'s_level_above_its_valence_band_eV": 1.35, "as_percent_of_its_gap": 40, "steps": [{"from_charge": 5, "to_charge": 4, "G₀W₀'s_level_with_the_atoms_held_eV": 2.73, "r²SCAN's_relaxation_energy_eV": 0.56, "change_in_a_larger_supercell_eV": -0.06}, {"from_charge": 3, "to_charge": 4, "G₀W₀'s_level_with_the_atoms_held_eV": 0.06, "r²SCAN's_relaxation_energy_eV": 0.54, "change_in_a_larger_supercell_eV": -0.01}]}}}}, "HSE06": {"method": {"name": "HSE06 supercell at one k-point, with the atoms relaxed from where r²SCAN left them after a search in PBEsol, and also from where the other hybrid did, and corrected for its size, with r²SCAN's changes of energy in a larger supercell of 117 atoms", "program": "Our DFT code, after the semilocal runs in VASP 6.6.1, with our own scripts for the search, the relaxations and the size correction", "known_error": "As it's run here, against 9 measured levels of interstitials (all in Si or Ge), this method was 0.13 eV off on average, or 12% of the gap (28% at worst), where guessing mid-gap is 26% off. Any that it didn't find in the gap (2) count as at its edge. That missed our pass mark, since it lacked over a fifth of the levels. It gave no value for 1 more. The tests of the method as it's run here weren't blind: the calculation, and our rules for which values count, were refined after results on those cases had been seen, though nothing was fitted to them."}, "values": {"host_band_gap_eV": 3.63, "stable_charges": [5, 3, 2, 0, -1], "further_charges_may_be_stable": true, "transition_levels": [{"charges": "+5/+3", "above_valence_band_eV": 1.74, "below_conduction_band_eV": 1.89}, {"charges": "+3/+2", "above_valence_band_eV": 2.8, "below_conduction_band_eV": 0.83}, {"charges": "+2/0", "above_valence_band_eV": 3.05, "below_conduction_band_eV": 0.58}, {"charges": "0/-1", "above_valence_band_eV": 3.28, "below_conduction_band_eV": 0.35}], "capture_of_a_carrier": {"charge_before": 2, "captures": "hole", "zero_phonon_line_eV": 2.8, "relaxation_energy_eV": 0.86, "mean_phonon_energy_meV": 67, "huang_rhys_factor": 12.9, "classical_barrier_to_nonradiative_capture_eV": 1.08, "emission_peak_if_radiative_eV": 1.93, "emission_width_at_300_K_eV": 0.61}}}, "DD-RSH-CAM": {"method": {"name": "DD-RSH-CAM supercell at one k-point, with the atoms relaxed from where r²SCAN left them after a search in PBEsol, and also from where the other hybrid did, and corrected for its size, with r²SCAN's changes of energy in a larger supercell of 117 atoms", "program": "Our DFT code, after the semilocal runs in VASP 6.6.1, with our own scripts for the search, the relaxations and the size correction", "known_error": "As it's run here, against 9 measured levels of interstitials (all in Si or Ge), this method was 0.23 eV off on average, or 20% of the gap (54% at worst), and mostly too high, where guessing mid-gap is 26% off. Any that it didn't find in the gap (2) count as at its edge. That missed our pass mark, since it lacked over a fifth of the levels. It gave no value for 1 more. The tests of the method as it's run here weren't blind: the calculation, and our rules for which values count, were refined after results on those cases had been seen, though nothing was fitted to them."}, "values": {"host_band_gap_eV": 5.13, "stable_charges": [5, 3, 2, 0, -1], "transition_levels": [{"charges": "+5/+3", "above_valence_band_eV": 2.25, "below_conduction_band_eV": 2.89}, {"charges": "+3/+2", "above_valence_band_eV": 3.32, "below_conduction_band_eV": 1.82}, {"charges": "+2/0", "above_valence_band_eV": 3.62, "below_conduction_band_eV": 1.52}, {"charges": "0/-1", "above_valence_band_eV": 3.68, "below_conduction_band_eV": 1.45}], "capture_of_a_carrier": {"charge_before": 2, "captures": "hole", "zero_phonon_line_eV": 3.32, "relaxation_energy_eV": 1.01, "mean_phonon_energy_meV": 69, "huang_rhys_factor": 14.6, "classical_barrier_to_nonradiative_capture_eV": 1.32, "emission_peak_if_radiative_eV": 2.31, "emission_width_at_300_K_eV": 0.67}}}}, "agreement": "The functionals r²SCAN, HSE06 and DD-RSH-CAM agree that this defect can turn positive (a donor level), but not on whether it can also turn negative (an acceptor level): in r²SCAN it is stable at a charge of +5, +3, +2 and +1; in HSE06 and DD-RSH-CAM at +5, +3, +2, 0 and −1. A level counts here however deep it is, and needn't dope the crystal. In r²SCAN a state at a disputed charge isn't counted, so that difference may not be real. Further charges may be stable in r²SCAN and HSE06. Of the levels that can be compared, (0/−1) differs most: HSE06 and DD-RSH-CAM put it 90% and 72% of the way up their gaps, and differ by 18% of the gap. Levels that aren't settled in r²SCAN are left out of this comparison, and may differ more. These results aren't independent: the hybrids start from r²SCAN's structures and spins, or from each other's, and try no other charge, and r²SCAN takes HSE06's band edges.", "formation_energy_from_the_elements_in_mid_gap": {"about": "The guest comes from its element at 0 K, and any atom that it replaces returns to its own, so no compound limits their chemical potentials. The Fermi level is in the middle of HSE06's gap, and each method has its own lowest charge there. The elements have r²SCAN's structures and magnetic orders in each method, but for weak moments and moves worth under 0.05 eV, and any change that r²SCAN found in a larger supercell is added in each. Unless it's noted otherwise, the r²SCAN and rev-vdW-DF2 values are VASP's, shifted by our DFT code's difference from it on single points in r²SCAN. The HSE06 value comes from the same code and supercells as its levels, with no dispersion forces. The rev-vdW-DF2 value comes from single points in VASP on r²SCAN's structures and spins, at each charge within 0.5 eV of the lowest in r²SCAN. HSE06's and rev-vdW-DF2's formation energies haven't been checked against measurements.", "r²SCAN": {"program": "VASP, shifted towards our DFT code", "charge": 3, "energy_eV": 2.39}, "HSE06": {"program": "our DFT code", "charge": 3, "energy_eV": 1.77, "by_charge_with_fermi_level_at_valence_band_top_eV": {"+5": -7.15, "+3": -3.67, "+2": -0.88, "0": 5.23, "−1": 8.5}}, "rev-vdW-DF2": {"program": "VASP, shifted towards our DFT code", "charge": 3, "energy_eV": 2.57}, "agreement": {"on_the_sign": "they agree", "spread_eV": 0.8, "spread_as_percent_of_the_mean_size": 36}}, "explaining_quantities": {"about": "These are for the first supercell, and the charges that came out stable, except those whose energy is only an estimate. Each functional relaxes from the last one's structure, and stops once it's predicted to gain under 8 meV more (16 in r²SCAN, after its first step), so distances may be a few hundredths of an Å off its own minimum, or still the last one's. One k-point can split bonds that should be equal, by as much as 6% for a soft centre in a narrow gap, and so a splitting of that size doesn't show a real distortion. A guest's move off its site may be false too. Orbitals are Kohn–Sham ones at the supercell's one k-point, which misses the band edges, and count from that functional's own valence-band top with no correction for the cell's charge, so they aren't transition levels. The nearest atoms needn't all be bonded.", "host_band_edges_on_r²SCAN's_structure_with_the_mean_potentials_aligned": {"r²SCAN": {"valence_band_top_eV": 0.0, "conduction_band_bottom_eV": 2.16}, "HSE06": {"valence_band_top_eV": -0.56, "conduction_band_bottom_eV": 3.07}}, "host_static_permittivity_in_r²SCAN_principal_values": [28.2, 28.2, 28.2], "r²SCAN": {"moments_and_shares": "within VASP's atomic spheres", "by_charge": {"+5": {"nearest_atoms_Å": {"O": [1.74, 1.78, 1.79, 1.81, 1.81]}, "largest_move_of_a_host_atom_Å": 1.01, "the_cell's_moment_μB": 0, "highest_filled_orbital": {"eV": -0.13, "percent_on_the_guest": 0}, "lowest_empty_orbital": {"eV": 2.09, "percent_on_the_guest": 1}}, "+3": {"nearest_atoms_Å": {"O": [1.9, 1.9, 1.9, 1.9]}, "largest_move_of_a_host_atom_Å": 0.56, "the_cell's_moment_μB": 0, "highest_filled_orbital": {"eV": 0.43, "percent_on_the_guest": 22}, "lowest_empty_orbital": {"eV": 2.13, "percent_on_the_guest": 1}}, "+2": {"nearest_atoms_Å": {"O": [1.92, 1.93, 1.93, 1.93]}, "largest_move_of_a_host_atom_Å": 0.53, "percent_of_the_trapped_carrier_on_the_guest": 2}}}, "HSE06": {"moments_and_shares": "Hirshfeld's and Voronoi's, in our DFT code", "by_charge": {"+5": {"nearest_atoms_Å": {"O": [1.72, 1.77, 1.77, 1.8, 1.81]}, "largest_move_of_a_host_atom_Å": 1.03, "the_cell's_moment_μB": 0, "highest_filled_orbital": {"eV": -0.15, "percent_on_the_guest": 0}, "lowest_empty_orbital": {"eV": 3.65, "percent_on_the_guest": 1}}, "+3": {"nearest_atoms_Å": {"O": [1.9, 1.9, 1.9, 1.9]}, "largest_move_of_a_host_atom_Å": 0.54, "the_cell's_moment_μB": 0, "highest_filled_orbital": {"eV": 0.71, "percent_on_the_guest": 26}, "lowest_empty_orbital": {"eV": 3.66, "percent_on_the_guest": 2}}, "+2": {"nearest_atoms_Å": {"O": [1.92, 1.92, 1.92, 1.93]}, "largest_move_of_a_host_atom_Å": 0.5, "the_cell's_moment_μB": 1, "moment_on_the_guest_μB": 0.07, "highest_filled_orbital": {"eV": 2.47, "percent_on_the_guest": 6}, "lowest_empty_orbital": {"eV": 3.68, "percent_on_the_guest": 0}}, "0": {"nearest_atoms_Å": {"O": [1.78, 1.79, 2.53, 2.56]}, "largest_move_of_a_host_atom_Å": 0.35, "the_cell's_moment_μB": 1, "moment_on_the_guest_μB": 0.01, "highest_filled_orbital": {"eV": 2.7, "percent_on_the_guest": 1}, "lowest_empty_orbital": {"eV": 3.6, "percent_on_the_guest": 5}}, "-1": {"nearest_atoms_Å": {"O": [1.81, 1.81, 2.61, 2.62]}, "largest_move_of_a_host_atom_Å": 0.31, "the_cell's_moment_μB": 0, "moment_on_the_guest_μB": -0.15, "highest_filled_orbital": {"eV": 2.72, "percent_on_the_guest": 3}, "lowest_empty_orbital": {"eV": 3.68, "percent_on_the_guest": 1}}}}, "DD-RSH-CAM": {"moments_and_shares": "Hirshfeld's and Voronoi's, in our DFT code", "by_charge": {"+5": {"nearest_atoms_Å": {"O": [1.7, 1.75, 1.75, 1.79, 1.8]}, "largest_move_of_a_host_atom_Å": 1.02, "the_cell's_moment_μB": 0, "highest_filled_orbital": {"eV": -0.19, "percent_on_the_guest": 0}, "lowest_empty_orbital": {"eV": 5.06, "percent_on_the_guest": 5}}, "+3": {"nearest_atoms_Å": {"O": [1.89, 1.89, 1.89, 1.89]}, "largest_move_of_a_host_atom_Å": 0.54, "the_cell's_moment_μB": 0, "highest_filled_orbital": {"eV": 0.93, "percent_on_the_guest": 30}, "lowest_empty_orbital": {"eV": 4.97, "percent_on_the_guest": 7}}, "+2": {"nearest_atoms_Å": {"O": [1.89, 1.89, 1.9, 1.9]}, "largest_move_of_a_host_atom_Å": 0.51, "the_cell's_moment_μB": 1, "moment_on_the_guest_μB": 0.02, "highest_filled_orbital": {"eV": 2.14, "percent_on_the_guest": 3}, "lowest_empty_orbital": {"eV": 5.04, "percent_on_the_guest": 3}}, "0": {"nearest_atoms_Å": {"O": [1.8, 1.81], "Ce": [2.64, 2.64]}, "largest_move_of_a_host_atom_Å": 0.33, "the_cell's_moment_μB": 1, "moment_on_the_guest_μB": 0.01, "highest_filled_orbital": {"eV": 2.59, "percent_on_the_guest": 33}, "lowest_empty_orbital": {"eV": 5.05, "percent_on_the_guest": 7}}, "-1": {"nearest_atoms_Å": {"O": [1.79, 1.79, 2.61, 2.63]}, "largest_move_of_a_host_atom_Å": 0.34, "the_cell's_moment_μB": 0, "moment_on_the_guest_μB": -0.3, "highest_filled_orbital": {"eV": 2.63, "percent_on_the_guest": 39}, "lowest_empty_orbital": {"eV": 4.58, "percent_on_the_guest": 22}}}}}, "structure": {"host": {"relaxed_in": "r²SCAN", "relaxed_by": "our DFT code", "cell": {"a": 5.438}, "sites": [["Ce", "4a", 0, 0, 0], ["O", "8c", 0.25, 0.25, 0.25]], "starting_structure": "a measured one from the Crystallography Open Database"}, "defect_in_r²SCAN": {"supercell_vectors_Å": [[-2.719, 5.438, 8.156], [8.156, 5.438, 2.719], [-8.156, 5.438, -2.719]], "the_16_nearest_atoms_from_the_guest_by_charge_Å": {"+5": [["O", -0.66, -1.46, 0.66], ["O", -1.08, 0.95, 1.05], ["O", 1.24, 0.44, -1.22], ["O", -1.14, 0.4, -1.34], ["O", 1.32, 0.43, 1.16], ["Ce", 0.13, 2.68, -0.14], ["Ce", 0.25, -0.82, 2.85], ["Ce", -2.85, -0.83, -0.25], ["O", 1.67, -2.19, 1.28], ["O", 1.53, -2.14, -1.52], ["O", -1.27, -2.22, -1.66], ["Ce", 0.14, -0.93, -2.99], ["Ce", 3.01, -0.89, -0.11], ["Ce", 0.23, -3.55, -0.23], ["O", 1.53, 3.39, 1.26], ["O", -1.22, 3.39, -1.57]], "+3": [["O", 1.23, -0.79, -1.21], ["O", 1.21, -0.79, 1.23], ["O", -1.23, -0.79, 1.21], ["O", -1.21, -0.79, -1.23], ["Ce", -0.01, -2.72, 0.0], ["O", 1.42, 1.93, 1.43], ["O", -1.43, 1.93, 1.43], ["O", 1.43, 1.93, -1.43], ["O", -1.43, 1.93, -1.43], ["Ce", 2.88, 0.67, 0.0], ["Ce", -0.01, 0.66, 2.88], ["Ce", 0.0, 0.66, -2.88], ["Ce", -2.88, 0.67, -0.01], ["Ce", 0.0, 3.25, 0.0], ["O", 1.37, -3.63, 1.39], ["O", 1.39, -3.63, -1.37]], "+2": [["O", -1.26, -0.76, 1.24], ["O", 1.24, -0.76, 1.26], ["O", 1.26, -0.76, -1.24], ["O", -1.25, -0.77, -1.27], ["Ce", 0.0, -2.66, 0.0], ["O", -1.41, 1.95, -1.43], ["O", 1.41, 1.95, 1.43], ["O", -1.43, 1.96, 1.41], ["O", 1.43, 1.95, -1.41], ["Ce", 0.01, 0.67, -2.88], ["Ce", 2.87, 0.68, 0.01], ["Ce", -2.88, 0.68, -0.01], ["Ce", -0.01, 0.68, 2.88], ["Ce", 0.0, 3.27, 0.0], ["O", -1.43, -3.63, 1.4], ["O", 1.4, -3.63, 1.43]]}}}, "notes": {"on all the methods": ["Charges from +5 to −3 were calculated, in a supercell of 60 atoms whose images lie 10.2 Å apart. There, at one mean-value k-point, away from Γ, VASP relaxed 69 defect structures with PBEsol, and then, with r²SCAN, the best at each charge that the defect held. A relaxation stops, often at its first step in the second functional, once it is predicted to gain under 4 meV more in the first or 8 meV in the second (16 after its first step), and that gain is counted. One that runs out of steps may have up to 50 meV left. The size correction (after Kumagai and Oba) uses a static permittivity of 28. Of the structures in PBEsol, 36 began from random places, at charges of +5, +3 and 0, and two of these came to no usable end. Where PBEsol left other forms near the best there, the lowest few were relaxed in r²SCAN too. Last, eight in PBEsol began from the best structure of a nearby charge. That stage found no clearly lower state that is counted.", "Only its likeliest places and some random ones were calculated, so a lower one may have been missed.", "A guest that takes a host atom's site, and leaves that atom between the others, can count as this defect too, but the search often misses such forms. The values aren't compared with those of the two as separate defects, which may cost less.", "Only the nearest neighbours are listed, so longer bonds may be left out.", "Every value leaves out spin–orbit coupling, which in r²SCAN narrows the host's gap by 0.07 eV (3%).", "The host was relaxed with its symmetry kept. On a coarser k-mesh that both codes took, VASP's gap with the supercell's PAW files differs from our DFT code's in HSE06 by −0.149 eV (−4.1%), and in DD-RSH-CAM by −0.248 eV (−4.8%). The conduction-band bottom is set by our DFT code's gap, so depths below it from VASP's cells would change by as much against VASP's own.", "DD-RSH-CAM's share of exact exchange comes from the electronic permittivity in r²SCAN, and wasn't made self-consistent. Fitted to the screening in the random-phase approximation on r²SCAN's bands, its inverse range is 1.46 Å⁻¹.", "The search can still miss a lower structure. In 91 settled defects of a random sample, twelve further random starting structures at each charge that they held lowered the least energy at some Fermi level by over 0.1 eV in 11, in r²SCAN's first supercell. The median of those falls was 0.4 eV (17% of the gap), and the largest 1.9 eV. Counting unstable charges too, 27 of 424 states fell by over 0.1 eV. This record's values include no such further random structures.", "To scale any error here, 0.1 eV is 2.8% of this crystal's gap in HSE06. The tests and other runs of ours that the methods' notes cite mostly used earlier builds of the programs."], "on r²SCAN": ["Aligned by the mean electrostatic potential, HSE06's valence-band top lies 0.56 eV below r²SCAN's, and its conduction-band bottom 0.91 eV above r²SCAN's, whose gap is 2.16 eV with the supercell's settings. Unless it is said below, a deep level stays put while those edges move, so its depth changes by that edge's shift.", "With r²SCAN, VASP also relaxed the states that are stable or nearly so in a larger supercell, of 117 atoms whose images lie 12.8 Å apart, and corrected them likewise. That changed their energies by +0.13 eV at +5, +0.08 eV at +4, +0.07 eV at +3 and −0.02 eV at +2 with the electron trapped. The results include those changes, while the structures and the relaxation that follows a capture are the first cell's. Any other charge takes the change of the nearest one that was repeated without a trapped carrier. Counting from the valence-band top, the first cell alone gave (+5/+3) at 1.34 eV; (+3/+2) at 2.97 eV; (+2/+1) not settled; (+1/0) not settled.", "The level (+5/+3) takes more than one electron at once (negative U), and there the charge +4 lies 0.49 eV higher. At the level (+3/+2) the electron is localised on a single Ce (one with 8 O neighbours). Its energy is taken from the orbital that it fills, in the distorted cell with that orbital empty, since r²SCAN would spread it out, and moves with the conduction-band bottom from r²SCAN to HSE06. The level (+2/+1) isn't given: a further electron may well be held like the one before it, but this method can't show how deeply. It isn't known whether the defect can turn negative.", "At a charge of +3, it has 4 O at 1.90 Å. At a charge of +5, it has 5 O at 1.74 to 1.81 Å, and one O atom has moved 1.0 Å towards it. At a charge of +2 the defect has the localised electron. 78% of its orbital is on one Ce. The Ce's 8 bonds to O, of 2.16 to 2.59 Å, lengthen by between 0.01 and 0.07 Å.", "At a charge of +5 the defect can capture an electron from the conduction-band bottom, which frees 1.83 eV. Its luminescence isn't settled, since in one parabola the forces would account for under half of the relaxation within the cell (as where a bond forms or breaks, or more rarely where one k-point sets the two states' unlike orientations apart in energy). The atoms then move, by 7.0 amu^½ Å in mass-weighted distance. Any error in HSE06's gap passes into these energies. This capture is at the level (+5/+4), 1.79 eV above the valence-band top and 1.83 eV below the conduction-band bottom. That isn't among the levels above, since the state at a charge of +4 misses being stable by 0.49 eV where it comes nearest. In that state, with one unpaired electron, it has 4 O at 1.85 Å.", "Much of the conduction-band bottom lies on Ce, whose 4f levels r²SCAN misplaces, so the defect's levels are less sure than usual. At a charge of +5 the correction for the cell's size is 2.4 eV. It takes the charge as a point, and hasn't been tested here at so high a charge, so what rests on that state is less sure than usual.", "These further numbers aren't settled. States at a charge of +1 and 0 aren't counted, since this method can't put a further, loosely held electron on the same footing as the trapped first one. If they are counted, then by r²SCAN's own states, at +5, +4, +3, +1, 0 and −1, without the trapped one, the metastable (+1/0) lies 0.85 eV above the valence-band top, and (+3/0) lies 0.95 eV below the conduction-band bottom. A carrier in a wide orbital is counted from its band edge there, and moves with it from r²SCAN to HSE06. The energy of so spread an electron depends on the cell. At its one k-point, the perfect crystal's lowest empty level lies 0.05 eV above the conduction-band bottom.", "By this method an electron also traps itself in the perfect crystal, by 0.25 eV, so no more than the rest of its depth binds it to the defect. Whether a charge more negative than +1 is stable isn't known, since that turns on an energy that this method can't give.", "These numbers aren't settled, and are only for information. With the Fermi level at the valence-band top, the formation energy came out at 3.29 eV or less at a charge of +1 and 6.86 eV or less at 0. A bound isn't a run's energy, but that of the next charge with a weakly bound carrier added.", "With the Fermi level less than 1.13 eV above the valence-band top its energy is below zero, so it would form until it had pushed the Fermi level back.", "The size correction reaches 2.4 eV in the first supercell, so the energy at a charge of +5 and +4 is less sure. HSE06 often makes so wide a gap too narrow, by a few tenths of an eV or, in the widest, by over 2 eV, so levels may lie further from one edge or both than is given, and one just inside the true gap may be missed. The edges' error also passes into the formation energies of charged states, and of those with a shallow or localised carrier.", "The chemical potentials rest on energies at 0 K in r²SCAN, by our DFT code, of the elements, the host and any competing phases, each relaxed within its symmetry and searched for lower magnetic states in small cells. Those phases were picked from lists of known and predicted crystals by earlier calculations and learned potentials' estimates, so one may have been missed. Unmeasured cells that seem to be only the host with a little of the guest weren't counted."], "on HSE06": ["Our DFT code then relaxed the perfect cell and ten of the defect's structures in HSE06, on the same lattice. The perfect cell's atoms hardly moved. The valence-band top is the perfect cell's highest level, moved by HSE06's step from its k-point to the true top, and the gap of 3.6 eV is HSE06's by our DFT code.", "At each structure's end our DFT code searched for a lower electronic state, with the net spin free. The atoms were held in that search, so it can miss a state that is lower only once they have moved. At a charge of +1 the state that counts is that search's, with opposed moments and no net spin, and lies 0.18 eV below the state with no net spin from which the search began, which is part of its gain on relaxing. At a charge of −1 the state that counts is that search's, with opposed moments and no net spin, and lies 0.75 eV below the state with no net spin from which the search began, which is part of its gain on relaxing.", "At a charge of +1 the defect was also relaxed from the structure and spin that it has in DD-RSH-CAM, which gave no clearly lower state that it holds tightly. At a charge of 0 the defect was also relaxed from the structure and spin that it has in DD-RSH-CAM, which gave no clearly lower state that it holds tightly. At a charge of −1 the defect was also relaxed from the structure and spin that it has in DD-RSH-CAM, which gave no clearly lower state that it holds tightly.", "With r²SCAN, VASP also relaxed the states that are stable or nearly so in a larger supercell, of 117 atoms whose images lie 12.8 Å apart, and corrected them likewise. That changed their energies by +0.13 eV at +5, +0.08 eV at +4, +0.07 eV at +3 and −0.02 eV at +2. HSE06 wasn't run in that cell, and its energies at those charges are given the same changes. Any other charge takes the change of the nearest one that was repeated without a trapped carrier. Where its own electron is spread and not trapped, that state takes the change of the one without it.", "As the Fermi level rises through the gap, the defect's charge goes from +5 to +3, then +2, then 0, then −1. (+5/+3) lies 1.74 eV above the valence-band top and 1.89 eV below the conduction-band bottom. It takes more than one electron at once (negative U), and there the charge +4 lies 0.72 eV higher. (+3/+2) lies 2.80 eV above the valence-band top and 0.83 eV below the conduction-band bottom. (+2/0) lies 3.05 eV above the valence-band top and 0.58 eV below the conduction-band bottom. It takes more than one electron at once, but there the charge +1 lies 0.07 eV higher, so near that a negative U isn't shown. (0/−1) lies 3.28 eV above the valence-band top and 0.35 eV below the conduction-band bottom.", "Counting from the valence-band top, the study from r²SCAN's energies, in the same gap, has (+5/+3) at 1.30 eV; (+3/+2) at 2.88 eV; (+2/+1) not settled; (+1/0) not settled. That study's energy at a charge of +2 isn't plain r²SCAN's, whose self-interaction tends to spread a carrier. The trapped electron's energy is taken from its orbital, as calculated in the same structure without that carrier. Not all of that study's levels are settled.", "At a charge of −1, it has 2 O at 1.81 Å. At a charge of 0, with one unpaired electron and 94% of the atoms' spin on three Ce, it has 2 O at 1.78 Å. At a charge of +2, with one unpaired electron and 74% of the atoms' spin on one Ce, it has 4 O at 1.92 Å. At a charge of +3, it has 4 O at 1.90 Å. At a charge of +5, it has 5 O at 1.72 to 1.81 Å, and one O atom has moved 1.0 Å towards it.", "The defect's own relaxation in HSE06 gained 0.09 eV at +5, 0.06 eV at +4, 0.03 eV at +3, 0.06 eV at +2, 0.52 eV at +1, 0.41 eV at 0 and 1.14 eV at −1. With self-interaction taken out, the study in r²SCAN traps an electron 0.75 eV from the conduction-band bottom, at a charge of +2. Methods can differ by half an eV or more on such a carrier, even on one structure.", "At a charge of +2 the defect can capture a hole from the valence-band top, which frees 2.80 eV. The atoms then move, by 1.3 amu^½ Å in mass-weighted distance, and give 0.86 eV to phonons, so the emission peaks at 1.93 eV. Of that relaxation, 0.31 eV is the correction for the cell's size, mostly for the ions' polarisation beyond it. The motion and its forces are only those within the cell. By the forces that set off that motion, the phonons' mean energy is 67 meV, and so the Huang–Rhys factor is 13. That makes the band 0.57 eV wide at half its height in the cold, and 0.61 eV at 300 K. The two states' parabolas cross 1.1 eV up, which is the classical barrier to capture without light. Any error in HSE06's gap passes into these energies. Stiff modes rule the phonons' mean energy, so the Huang–Rhys factor is a lower bound. This hybrid's light, as it's calculated here, wasn't checked against measurement.", "Much of the conduction-band bottom lies on Ce, whose 4f levels r²SCAN misplaces, so the defect's levels are less sure than usual. At a charge of +5 the correction for the cell's size is 1.1 eV. It takes the charge as a point, and hasn't been tested here at so high a charge, so what rests on that state is less sure than usual.", "HSE06 often makes so wide a gap too narrow, by a few tenths of an eV or, in the widest, by over 2 eV, so levels may lie further from one edge or both than is given, and one just inside the true gap may be missed."], "on DD-RSH-CAM": ["Our DFT code then relaxed the perfect cell and ten of the defect's structures in DD-RSH-CAM, on the same lattice. The perfect cell's atoms hardly moved. The valence-band top is the perfect cell's highest level, moved by DD-RSH-CAM's step from its k-point to the true top, and the gap of 5.1 eV is DD-RSH-CAM's by our DFT code. DD-RSH-CAM's share of exact exchange falls from 100% at short range to 15% at long range, which is the inverse of the crystal's electronic permittivity, and is half way between at 0.3 Å. Where a band edge is made of f levels, DD-RSH-CAM's gap can be far too wide. In our tests of CeO₂ and ThO₂, whose f shells are empty, it is 5.0 and 7.3 eV, where HSE06 gives 3.6 and 6.1.", "At each structure's end our DFT code searched for a lower electronic state, with the net spin free. The atoms were held in that search, so it can miss a state that is lower only once they have moved. For the states that count it found none more than 0.03 eV lower.", "At a charge of +1 the defect was also relaxed from the structure and spin that it has in HSE06, which gave no clearly lower state that it holds tightly. At a charge of 0 the defect was also relaxed from the structure and spin that it has in HSE06, which gave no clearly lower state that it holds tightly. At a charge of −1 the defect was also relaxed from the structure and spin that it has in HSE06, which gave the state that counts, whose gain on relaxing is from there.", "With r²SCAN, VASP also relaxed the states that are stable or nearly so in a larger supercell, of 117 atoms whose images lie 12.8 Å apart, and corrected them likewise. That changed their energies by +0.13 eV at +5, +0.08 eV at +4, +0.07 eV at +3 and −0.02 eV at +2. DD-RSH-CAM wasn't run in that cell, and its energies at those charges are given the same changes. Any other charge takes the change of the nearest one that was repeated without a trapped carrier. Where its own electron is spread and not trapped, that state takes the change of the one without it.", "As the Fermi level rises through the gap, the defect's charge goes from +5 to +3, then +2, then 0, then −1. (+5/+3) lies 2.25 eV above the valence-band top and 2.89 eV below the conduction-band bottom. It takes more than one electron at once (negative U), and there the charge +4 lies 0.97 eV higher. (+3/+2) lies 3.32 eV above the valence-band top and 1.82 eV below the conduction-band bottom. (+2/0) lies 3.62 eV above the valence-band top and 1.52 eV below the conduction-band bottom. It takes more than one electron at once (negative U), and there the charge +1 lies 0.25 eV higher. (0/−1) lies 3.68 eV above the valence-band top and 1.45 eV below the conduction-band bottom.", "Counting from the valence-band top, the study from r²SCAN's energies, in HSE06's gap of 3.6 eV, has (+5/+3) at 1.30 eV; (+3/+2) at 2.88 eV; (+2/+1) not settled; (+1/0) not settled. That puts (+5/+3) 2.33 eV and (+3/+2) 0.75 eV below HSE06's conduction-band bottom. That study's energy at a charge of +2 isn't plain r²SCAN's, whose self-interaction tends to spread a carrier. The trapped electron's energy is taken from its orbital, as calculated in the same structure without that carrier. Not all of that study's levels are settled.", "At a charge of −1, it has 2 O at 1.79 Å. At a charge of 0, with one unpaired electron and 97% of the atoms' spin on one Ce, it has 2 O at 1.80 Å. At a charge of +2, with one unpaired electron and 91% of the atoms' spin on one Ce, it has 4 O at 1.89 Å. At a charge of +3, it has 4 O at 1.89 Å. At a charge of +5, it has 5 O at 1.70 to 1.80 Å, and one O atom has moved 1.0 Å towards it.", "The defect's own relaxation in DD-RSH-CAM gained 0.22 eV at +5, 0.14 eV at +4, 0.07 eV at +3, 0.16 eV at +2, 0.70 eV at +1, 0.85 eV at 0 and 0.07 eV at −1. With self-interaction taken out, the study in r²SCAN traps an electron 0.75 eV from the conduction-band bottom, at a charge of +2. Methods can differ by half an eV or more on such a carrier, even on one structure.", "At a charge of +2 the defect can capture a hole from the valence-band top, which frees 3.32 eV. The atoms then move, by 1.3 amu^½ Å in mass-weighted distance, and give 1.01 eV to phonons, so the emission peaks at 2.31 eV. Of that relaxation, 0.29 eV is the correction for the cell's size, mostly for the ions' polarisation beyond it. The motion and its forces are only those within the cell. By the forces that set off that motion, the phonons' mean energy is 69 meV, and so the Huang–Rhys factor is 15. That makes the band 0.62 eV wide at half its height in the cold, and 0.67 eV at 300 K. The two states' parabolas cross 1.3 eV up, which is the classical barrier to capture without light. Any error in DD-RSH-CAM's gap passes into these energies. Stiff modes rule the phonons' mean energy, so the Huang–Rhys factor is a lower bound. This hybrid's light, as it's calculated here, wasn't checked against measurement.", "Much of the conduction-band bottom lies on Ce, whose 4f levels r²SCAN misplaces, so the defect's levels are less sure than usual. At a charge of +5 the correction for the cell's size is 1.2 eV. It takes the charge as a point, and hasn't been tested here at so high a charge, so what rests on that state is less sure than usual."]}, "run_times": ["HSE06 single point, with a search for lower states, in our DFT code, 2 runs (60 to 61 atoms): 190 to 368 s each on 8 vCPUs (AMD EPYC).", "HSE06 relaxation, with a search for lower states, in our DFT code, 11 runs (60 to 61 atoms): 157 to 8,848 s each on 8 vCPUs (AMD EPYC, Intel Xeon).", "HSE06 band edges of the host in our DFT code (3 atoms): 9 s on 16 vCPUs (AMD EPYC).", "DD-RSH-CAM single point, with a search for lower states, in our DFT code, 2 runs (60 to 61 atoms): 654 to 804 s each on 8 vCPUs (AMD EPYC, Intel Xeon).", "DD-RSH-CAM relaxation, with a search for lower states, in our DFT code, 11 runs (60 to 61 atoms): 226 to 22,019 s each on 8 vCPUs (AMD EPYC, Intel Xeon).", "DD-RSH-CAM band edges of the host in our DFT code (3 atoms): 10 s on 16 vCPUs (AMD EPYC).", "HSE06 single point of a reference in our DFT code (2 atoms): 57 s on 8 vCPUs (AMD EPYC).", "r²SCAN single point, with a search for lower states, in our DFT code, 4 runs (60 to 61 atoms): 41 to 195 s each on 8 vCPUs (AMD EPYC, Intel Xeon).", "r²SCAN single point of a reference in our DFT code (2 atoms): 6 s on 8 vCPUs (AMD EPYC).", "G₀W₀ of the host in our DFT code (3 atoms): 9 s on 16 vCPUs (AMD EPYC).", "G₀W₀ of a doped supercell in our DFT code, 2 runs (61 atoms): 124 to 298 s each on 16 vCPUs (AMD EPYC, Intel Xeon)."]}